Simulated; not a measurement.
{"formula": "TiMo4Cr", "space_group": "C2/m", "property": "altermagnetism and spin splitting", "method": {"name": "r²SCAN", "program": "dft", "known_error": "Its classing of a given order agreed with a second analysis for all 137 antiferromagnets in our tests, so it is as sure as the calculated order and structure."}, "notes": ["The remaining notes are on the crystal's structure and ground state.", "r²SCAN puts the magnetic metals Cr, Fe and Co too low in energy beside many of their compounds, so one that has been made can seem unstable, most of all where that element is among its competing phases.", "r²SCAN can give a metal moments that are too large, or that the real one lacks, and can choose the wrong order."], "structure": {"cell": {"a": 9.31, "b": 4.393, "c": 5.381, "beta": 125.1}, "sites": [["Ti", "2a", 0, 0, 0], ["Mo", "4i", 0.329, 0, 0.6591], ["Mo", "4i", 0.3372, 0, 0.1666], ["Cr", "2c", 0, 0, 0.5]], "relaxed_in": "r²SCAN", "starting_structure": "a calculated one from the Alexandria database"}, "values": {"is_altermagnet": false, "largest_spin_moment_within_a_sphere_μB": 1.01}, "ground_state": {"method": "r²SCAN", "program": "dft", "energy_above_hull_meV_per_atom": 103, "magnetic_order": "antiferromagnetic"}, "notes_on_the_results": {"notes": ["In the calculated order, spins are parallel out to 4.39 Å, and opposed in all of the Cr–Cr pairs at 5.15 Å and in none at 5.38 Å. The real crystal's pattern can be another.", "It isn't an altermagnet, since a translation takes one spin's atoms to the other's, which makes the two spins' bands the same at every k-point. None of the orders that were searched is one."]}}